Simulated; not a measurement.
{"step": "a step that breaks In12–H271, Zn44–H271 and O193–H272 and forms In12–H272 and O253–H271, which the search gave in place of H in the O vacancy + H on a nearby anion → the vacancy + H₂, in a cell of charge +2", "site": "a vacancy of O", "place": "2.6 Å into the amorphous In₃GaZn₂O₈ from interface 1, amorphous In₃GaZn₂O₈ under amorphous Al₂O₃", "stack": "amorphous Al₂O₃ on amorphous In₃GaZn₂O₈", "model": "The clean cell has 270 atoms and is 11.0 × 11.0 Å in the plane. It repeats 15 Å of amorphous In₃GaZn₂O₈ and 12 Å of amorphous Al₂O₃, with no vacuum. The periodic stack has 15 Å of amorphous In₃GaZn₂O₈ and 12 Å of amorphous Al₂O₃, with two abrupt interfaces and no hydrogen. Both glasses were melted and quenched together, with walls to keep their cations from mixing, on the learned potential NEP89, and then annealed on the learned potential PET-MAD, while a restraint kept the layers from polarising along the normal. This one was chosen from 8 that r²SCAN relaxed, by their energies, gaps, built-in fields and odd coordinations. It was quenched as InGaZnO₄, and In then replaced half of the Ga, evenly in depth and on the sites with more neighbours. r²SCAN aged it by keeping whichever of 882 local disturbances lowered it, and relaxed its atoms and its period at a fixed area. The glass rearranged on that replacement, with atoms moving by up to 2.1 Å, so a site may have other neighbours than in the InGaZnO₄ stack. It is one model of many possible local structures.", "method": "Plane-wave PAW DFT in our DFT code, with waves that fade out about a cutoff of 510 eV and end at 561, the one k-point (¼, ¼, ¼) and 0.01 eV of Gaussian smearing. A model of springs sketched routes for this step, with its possible partners and the sides from which they meet. PET-MAD and another learned potential followed those, and proposed 6 routes. The meta-GGA r²SCAN took a single point at each one's top, and relaxed the ends of each, with all atoms free in a fixed lattice. It ran a climbing-image nudged elastic band of five inner images on 2 of them, and the one with about the lowest top is given, with a preference for the named bonds and for low ends. The screened hybrid HSE06 then relaxed that route's ends and band again. The values in the double range-separated hybrid HISS are single points on HSE06's structures. A charge's periodic images are removed by this study's own solution of Komsa and Pasquarello's model for layered dielectrics. A band edge is the bulk's in the same functional, lined up by the potential in its layer. Every functional's start, top and end were solved with a search for lower electronic states. This is one step at one site of one model, and another mechanism can be lower. The energies have no vibrations, tunnelling or temperature.", "known_errors": "Against 10 measured activation energies of H₂'s reaction with dangling bonds and of the H's loss, with zero-point terms, HSE06 was 0.35 eV off on average (16% of their size). That missed our marks, but beat predicting no change between like cases. The others' mean misses were: HISS 0.36 eV (17%), r²SCAN 0.39 eV (18%). At the Si and Ge of a channel, its barriers counted from H₂ in the gas were on average 0.33 eV too low (21%), and its energies to free an H atom 0.48 eV too high (18%). Some of the measured barriers count from H₂ dissolved in the oxide, which could move that first error by 0.1 eV (6%) either way. Those are all in Si, SiGe, SiC or SiO₂, and no other material's, passivant's or step's energy was checked. In 162 cases drawn at random, a wider search from another seed found a top over 0.1 eV lower in r²SCAN for 11, by up to 1.05 eV (65% of its barrier). In 124 cases, VASP's r²SCAN barrier on the same structures differed by 0.01 eV on average (0.9%).", "notes": ["The path was begun for the named step, so a more direct one between these ends can be much lower.", "In HSE06 and r²SCAN the step between the relaxed ends differs from its name, as O253–H271 also forms and H271–H272 is parted at both ends."], "conventions": "The reaction energy is the end's less the start's. Each is this route's own local minimum, with the reactants or the products side by side, and their lowest form can lie well under it. Atoms keep their numbers in the clean stack, but for added ones and the site's own H, which follow those, and z runs across the layers. Each near atom is given in one periodic image, so a bond may cross the cell's edge. An IAO charge is an atom's charge in our DFT code's intrinsic atomic orbitals. This thin cell's gap is wider than the bulk's, so it can hold a carrier on atoms that it would leave in a thick layer.", "bonds_in_HSE06": {"broken": ["In12–H271", "Zn44–H271", "O193–H272"], "formed": ["In12–H272", "O253–H271"]}, "barrier_eV": {"HSE06": 1.96, "HISS": 1.99, "r²SCAN": 1.75}, "reverse_barrier_eV": {"HSE06": 1.86, "HISS": 1.85, "r²SCAN": 1.74}, "reaction_energy_eV": {"HSE06": 0.1, "HISS": 0.13, "r²SCAN": 0.01}, "agreement_of_the_functionals": {"spread_of_the_barrier": "0.24 eV, or 12% of HSE06's barrier", "all_give_the_reaction_energy_one_sign": true}, "paths": {"HSE06": {"distance_along_it_angstrom": [0.0, 1.43, 3.29, 5.23, 6.58, 8.11, 9.94], "uncorrected_energy_eV": [0.0, 0.14, 0.42, 1.95, 1.73, 0.12, 0.12], "lengths_angstrom": {"In3–H271": [3.46, 3.41, 3.32, 2.88, 4.1, 5.36, 5.53], "In10–H271": [2.92, 2.8, 2.89, 2.73, 2.99, 3.79, 3.93], "In12–H271": [1.78, 1.76, 1.78, 2.21, 2.28, 2.98, 3.24], "In12–H272": [3.63, 3.19, 2.59, 2.21, 2.09, 1.76, 1.76], "Zn44–H271": [1.89, 2.16, 2.44, 2.33, 2.76, 3.06, 3.05], "O193–H272": [0.98, 1.98, 2.53, 3.36, 3.02, 2.95, 2.88], "O253–H271": [3.01, 2.94, 2.47, 3.16, 1.84, 0.97, 0.98], "H271–H272": [2.46, 2.34, 1.55, 0.77, 0.8, 2.21, 2.36]}}, "r²SCAN": {"distance_along_it_angstrom": [0.0, 1.04, 2.29, 3.45, 4.73, 6.28, 7.94], "uncorrected_energy_eV": [0.0, 0.03, 0.07, 1.48, 1.74, 1.46, 0.01], "lengths_angstrom": {"In3–H271": [3.44, 3.44, 3.29, 3.43, 2.94, 4.31, 5.58], "In10–H271": [2.84, 2.76, 2.73, 2.74, 2.67, 3.01, 3.81], "In12–H271": [1.79, 1.77, 1.76, 2.05, 2.21, 2.28, 3.06], "In12–H272": [3.53, 3.19, 2.78, 2.28, 2.19, 2.02, 1.77], "Zn44–H271": [1.9, 2.06, 2.34, 2.44, 2.31, 2.84, 3.03], "O193–H272": [0.99, 1.83, 2.27, 2.57, 3.33, 2.91, 2.9], "O253–H271": [2.94, 2.91, 2.73, 2.5, 3.14, 1.61, 0.98], "H271–H272": [2.43, 2.35, 1.98, 0.83, 0.77, 0.85, 2.29]}}}, "hydrogen's_vibrations_in_r²SCAN": {"moving_atoms_with_all_others_held": ["H271", "H272"], "harmonic_modes_per_cm": {"start": [591, 747, 968, 1063, 1568, 3092], "top": ["303i", 296, 475, 691, 898, 3931], "end": [508, 602, 782, 1016, 1605, 3320]}, "zero_point_energy_to_add_eV": {"barrier": {"H": -0.108, "D": -0.076}, "reverse_barrier": {"H": -0.096, "D": -0.068}, "reaction_energy": {"H": -0.012, "D": -0.009}}}, "rates": {"about": "Estimates as (kT/h) exp(−barrier/kT), with any zero-point term above, and with no entropy or tunnelling. They are for atoms that already lie as at that end, so the supply of a reactant isn't in them. A barrier under 0.15 eV has none, nor has a path with no top between its ends, or an end that is held or that lies over a dip. The isotope ratio is from the harmonic partition functions of the modes above. An error of 0.1 eV is a factor of 18 at 125 °C, and of 6 at 400 °C.", "forward at 125 °C": {"log10_per_second": {"HSE06": -10.5, "HISS": -10.9, "r²SCAN": -7.9}, "spread_in_decades": 3.0, "rate_over_that_with_D_for_every_moving_H": 2.0}, "forward at 400 °C": {"log10_per_second": {"HSE06": -0.7, "HISS": -0.9, "r²SCAN": 0.9}, "spread_in_decades": 1.8, "rate_over_that_with_D_for_every_moving_H": 1.5}, "reverse at 125 °C": {"log10_per_second": {"HSE06": -9.4, "HISS": -9.3, "r²SCAN": -7.9}, "spread_in_decades": 1.5, "rate_over_that_with_D_for_every_moving_H": 2.0}, "reverse at 400 °C": {"log10_per_second": {"HSE06": -0.1, "HISS": 0.0, "r²SCAN": 0.8}, "spread_in_decades": 0.9, "rate_over_that_with_D_for_every_moving_H": 1.5}}, "electrons_in_HSE06": {"gap of amorphous In₃GaZn₂O₈, eV": 2.26, "start": {"iao_charges": {"H271": -0.27, "H272": 0.39, "In12": 1.05, "Zn44": 1.51, "In3": 1.2, "In10": 1.11, "O193": -0.88}}, "top": {"iao_charges": {"H271": 0.03, "H272": 0.06, "In12": 1.29, "Zn44": 1.5, "In3": 1.22, "In10": 1.1, "O193": -1.08}, "localised orbitals over the valence edge of amorphous In₃GaZn₂O₈": [{"eV": 3.63, "spin": "both", "filling": 0.0, "largest_shares": {"In12": 0.14, "H272": 0.07, "H271": 0.06, "O83": 0.05}}]}, "end": {"iao_charges": {"H271": 0.4, "H272": -0.23, "In12": 1.02, "Zn44": 1.51, "In3": 1.21, "In10": 1.11, "O193": -1.06}}}, "ends_in_HSE06": {"start": [{"atom": "H271", "bonds_angstrom": {"In12": 1.785, "Zn44": 1.895}, "bond_angles_degrees": [114.8]}, {"atom": "H272", "bonds_angstrom": {"O193": 0.981}}, {"atom": "In12", "bonds_angstrom": {"H271": 1.785, "O268": 2.105, "O83": 2.105, "O259": 2.116, "O119": 2.118}}, {"atom": "Zn44", "bonds_angstrom": {"H271": 1.895, "O138": 1.935, "O264": 2.028, "O104": 2.064, "O193": 2.188}}, {"atom": "In3", "bonds_angstrom": {"O268": 2.028, "O103": 2.103, "O138": 2.113, "O266": 2.14, "O246": 2.325}}, {"atom": "In10", "bonds_angstrom": {"O129": 2.03, "O263": 2.099, "O132": 2.131, "O81": 2.155, "O104": 2.167}}, {"atom": "O193", "bonds_angstrom": {"H272": 0.981, "Ga11": 1.899, "Zn43": 2.096, "Zn44": 2.188}, "bond_angles_degrees": [86.0, 102.9, 109.8, 110.9, 114.2, 126.6]}], "end": [{"atom": "H271", "bonds_angstrom": {"O253": 0.983}}, {"atom": "H272", "bonds_angstrom": {"In12": 1.761}}, {"atom": "In12", "bonds_angstrom": {"H272": 1.761, "O268": 2.104, "O83": 2.118, "O119": 2.118, "O259": 2.123}}, {"atom": "Zn44", "bonds_angstrom": {"O138": 1.921, "O193": 1.982, "O264": 2.057, "O104": 2.137}, "bond_angles_degrees": [88.2, 89.4, 89.7, 90.5, 140.4, 176.8]}, {"atom": "In3", "bonds_angstrom": {"O268": 2.019, "O103": 2.102, "O138": 2.108, "O266": 2.122, "O246": 2.407}}, {"atom": "In10", "bonds_angstrom": {"O129": 2.057, "O263": 2.1, "O104": 2.122, "O81": 2.159, "O132": 2.164}}, {"atom": "O193", "bonds_angstrom": {"Ga11": 1.834, "Zn43": 1.976, "Zn44": 1.982}, "bond_angles_degrees": [89.3, 108.9, 123.2]}]}, "near_atoms_in_HSE06_angstrom": {"start": {"H272": [1.19, 2.37, 0.7], "H271": [0.47, 0.03, 0.53], "In12": [-0.59, -0.58, 1.83], "O81": [-1.1, -0.25, -1.98], "Zn53": [-1.27, 1.65, -1.14], "In10": [1.0, 0.06, -2.34], "O253": [-0.7, 2.8, 0.47], "O129": [0.51, 1.94, -1.78], "Zn44": [2.32, 0.05, 0.96], "O104": [2.75, 0.07, -1.05], "O138": [2.78, -1.82, 1.09], "O268": [0.2, -2.5, 2.19], "O83": [-1.61, 1.07, 2.64], "O193": [2.16, 2.23, 0.82], "In3": [1.33, -3.31, 0.72], "O119": [-2.48, -1.55, 1.89], "O132": [1.48, -1.99, -2.71], "O103": [-0.02, -3.48, -0.89], "Ga8": [-2.07, 2.59, 1.73], "O259": [-0.02, -0.6, 3.87], "Ga18": [-0.11, 4.38, -0.34], "Zn43": [3.12, 2.03, -1.02], "O264": [3.24, 0.47, 2.72], "O266": [2.84, -3.61, -0.77], "O263": [1.44, 0.27, -4.38], "Al168": [-1.23, 0.59, 4.39], "Al180": [0.53, -2.35, 4.06], "Ga11": [2.86, 3.03, 2.4], "In14": [3.98, -1.55, 2.76], "In6": [1.54, -4.44, -2.18], "O246": [0.14, -5.3, 0.96], "O216": [2.59, 4.85, 2.42]}, "top, those over 0.1 Å from the start": {"H272": [0.0, 0.0, 0.0], "H271": [0.65, -0.25, 0.31], "In12": [-0.73, -0.6, 2.0], "Zn53": [-1.43, 1.63, -1.26], "In10": [1.04, 0.25, -2.34], "O253": [-0.86, 2.51, 0.43], "O129": [0.3, 2.11, -1.98], "Zn44": [2.81, 0.47, 0.82], "O104": [2.88, 0.18, -1.27], "O138": [2.66, -1.4, 1.07], "O268": [0.23, -2.41, 2.16], "O193": [2.31, 2.29, 0.82], "In3": [1.44, -2.99, 0.67], "O132": [1.4, -1.86, -2.71], "O103": [0.19, -3.6, -0.87], "Ga18": [-0.03, 4.03, -0.27], "Zn43": [2.93, 2.72, -0.95], "O264": [3.45, 0.58, 2.78], "O266": [3.0, -3.46, -0.66], "Al168": [-1.22, 0.62, 4.5], "In14": [3.94, -1.46, 2.76], "In6": [1.84, -4.71, -1.9], "O246": [-0.01, -5.58, 0.96], "O216": [2.62, 4.94, 2.37]}, "end, those over 0.1 Å from the start": {"H272": [0.29, 0.03, 0.42], "H271": [0.16, 2.36, 0.77], "Zn53": [-1.37, 1.56, -1.32], "O129": [0.39, 1.97, -1.81], "Zn44": [2.35, 0.25, 0.97], "O138": [2.67, -1.64, 1.08], "Ga8": [-2.15, 2.56, 1.8], "Ga18": [-0.01, 4.43, -0.36], "Zn43": [3.05, 2.16, -0.92]}}, "other_routes_in_r²SCAN": ["Its top lies 0.01 eV under the given one's, and in it O253–H271 also forms and H271–H272 doesn't change as named."], "run_times": ["r²SCAN relaxation in our DFT code (270 atoms): 64 s on 16 vCPUs (AMD EPYC).", "r²SCAN single point with a search for lower states in our DFT code, 4 runs (270 to 271 atoms): 129 to 232 s each on 16 vCPUs (AMD EPYC, Intel Xeon).", "sketches of the reaction's routes from a model of springs: 5 s on 2 vCPUs (AMD EPYC).", "searches for saddles and their ends with a learned potential, and not DFT (271 atoms): 30 s on one shared H100.", "r²SCAN single point in our DFT code, 6 runs (271 atoms): 54 to 84 s each on 16 vCPUs (AMD EPYC, Intel Xeon).", "r²SCAN relaxation of a reaction's end in our DFT code, 12 runs (271 atoms): 132 to 533 s each on 16 vCPUs (AMD EPYC, Intel Xeon).", "search of the reaction's routes with the learned potential PET-MAD (271 atoms): 1,483 s on 16 vCPUs (AMD EPYC).", "r²SCAN elastic band in our DFT code, 2 runs (271 atoms): 2,233 to 3,995 s each on 16 vCPUs (Intel Xeon).", "HSE06 relaxation in our DFT code (270 atoms): 32 s on one H200.", "HSE06 single point with a search for lower states in our DFT code (270 atoms): 598 s on 32 vCPUs (AMD EPYC).", "HSE06 relaxation of a reaction's end in our DFT code, 2 runs (271 atoms): 16 to 18 s each on one H200.", "HSE06 elastic band in our DFT code (271 atoms): 156 s on one H200.", "HSE06 single point with a search for lower states in our DFT code, 3 runs (271 atoms): 36 to 39 s each on one H200.", "HISS single point with a search for lower states in our DFT code, 3 runs (271 atoms): 53 to 107 s each on one H200.", "HISS single point with a search for lower states in our DFT code (270 atoms): 909 s on 32 vCPUs (Intel Xeon).", "r²SCAN displacements of hydrogen in our DFT code, 3 runs (271 atoms): 253 to 407 s each on 16 vCPUs (AMD EPYC, Intel Xeon)."]}